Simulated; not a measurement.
{"formula": "MnCoGe", "space_group": "P3m1", "property": "surface energy and work function", "of": {"face": "(1 0 -1 0)", "termination": "CoGe, with 2 Mn at 1.17 Å beneath it as cut"}, "method": {"name": "r²SCAN on a slab", "program": "dft"}, "notes": ["Those differ slightly, which adds to the error of any difference between the runs, and can by itself fail a check.", "The slab is bare and stoichiometric. A learned potential (PET-OMat) chose its cut and starting positions, from which r²SCAN relaxed it.", "The remaining notes are on the crystal's structure and ground state.", "r²SCAN puts the magnetic metals Cr, Fe and Co too low in energy beside many of their compounds, so one that has been made can seem unstable, most of all where that element is among its competing phases.", "r²SCAN can give a metal moments that are too large, or that the real one lacks, and can choose the wrong order.", "r²SCAN's large moments on Mn made several metals' volumes over 5% too large in our tests."], "caution": "Some of these results are doubtful; see the notes after them.", "values": {"surface_energy_J_per_m2": null, "work_function_eV": null}, "structure": {"cell": {"a": 4.05, "c": 5.414}, "sites": [["Mn", "1a", 0, 0, 0], ["Mn", "1a", 0, 0, 0.4982], ["Co", "1b", "1/3", "2/3", 0.218], ["Co", "1c", "2/3", "1/3", 0.7158], ["Ge", "1b", "1/3", "2/3", 0.7558], ["Ge", "1c", "2/3", "1/3", 0.2599]], "relaxed_in": "r²SCAN", "starting_structure": "a calculated one from the Materials Project", "slab": {"atoms": 36, "thickness_A": 10.5, "surface_cell": {"a": 4.05, "b": 10.83, "gamma": 90.0}}}, "ground_state": {"method": "r²SCAN", "program": "dft", "energy_above_hull_meV_per_atom": 66, "magnetic_order": "antiferromagnetic", "kind_of_order_is_decided_in_this_method": false}, "notes_on_the_results": {"notes": ["The slab, or the cell that it's set against, may not have kept the crystal's state of spins and orbitals. More than 3.5 Å below the face, neighbouring atoms move 0.5 Å against each other as the slab relaxes, so it may no longer be a piece of this crystal. So its figures are unreliable, and none is given as a value.", "The cut breaks 18.2 Co–Ge (2.35 Å), 18.2 Mn–Co (2.62 to 2.80 Å) and 18.2 Mn–Ge (2.67 to 2.73 Å) bonds per nm², for the two new faces together.", "The remaining notes are on the crystal's structure and ground state.", "The crystal's structure is within 0.1 Å of space group P6_3mc.", "The crystal's relaxation began in space group P6_3/mmc with 6 atoms in the primitive cell, and didn't keep that symmetry.", "The crystal lies 66 meV per atom above another structure of this formula, one built by analogy with a form of MnRhGe, in space group Ima2.", "Another structure of this formula, one from the Materials Project in space group Pnma, lies 45 meV per atom below the crystal.", "The magnetic order is undecided, since the lowest states are too close to rank with confidence.", "Against the structure on which the magnetic orders were first compared, the lowest one's relaxation strains the crystal by up to 1.4% and shifts atoms by up to 0.14 Å."], "on_the_method": {"known_error": "None applies, since it gives no value."}}, "run_times": {"this_property": ["The learned potential PET-OMat, first guess at the structure, which DFT may not use (12 atoms): 9 s on 4 vCPUs (AMD EPYC).", "The learned potential PET-OMat, screening and relaxations of candidate slabs, 3 runs (at most 96 atoms): from 30 s (1 face) to 5.7 min (12 faces) on 16 vCPUs (AMD EPYC), summing to 8.1 min.", "r²SCAN relaxation in a fixed cell, 3 runs (spin-polarised, cell with vacuum): from 23 s (12 atoms, 81 k-points, 5 steps) to 4.9 min (60 atoms, 27 k-points, 7 steps) on 16 vCPUs (AMD EPYC), summing to 5.8 min.", "r²SCAN single point, 5 runs (spin-polarised): from 21 s (12 atoms, 196 k-points, cell with vacuum) to 3.3 min (36 atoms, 70 k-points, cell with vacuum) on 16 vCPUs (AMD EPYC), summing to 7.8 min.", "r²SCAN single point (60 atoms, 56 k-points, spin-polarised, cell with vacuum): 4.9 min on 32 vCPUs (AMD EPYC).", "r²SCAN relaxation in a fixed cell (36 atoms, 36 k-points, spin-polarised, cell with vacuum, 6 steps): 42 min on 16 vCPUs (AMD EPYC).", "r²SCAN single point (12 atoms, 1,736 k-points, spin-polarised): 8.5 min on 16 vCPUs (AMD EPYC).", "Together these used 22 vCPU-hours.", "These runs were for 4 cuts of its faces together."]}}